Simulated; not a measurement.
{"formula": "Sr2BiGeS5", "space_group": "Cmc2_1", "property": "electric field gradients and quadrupole couplings", "method": {"name": "r²SCAN+rVV10", "program": "dft", "known_error": "In our tests on 74 crystals, 83 quadrupole couplings of various elements lay typically 10% from the measured ones, and within 25% four times in five, though small ones can be far off."}, "notes": ["The gradients are for atoms at rest. Vzz is the tensor's principal value of largest size. A coupling is the size of eQVzz/h, for the isotope's tabulated quadrupole moment Q (Stone, IAEA, INDC(NDS)-0833, 2021, and for Bi arXiv:2503.19488). A site's number counts its element's sites in the structure's order. The gradients are calculated with harder PAW data than usual, which can change the gradients at elements other than Bi by about a tenth.", "Spin–orbit coupling is left out, which can move the gradients at and beside Bi. In our tests it moved some heavy elements' by next to nothing, and Bi's in Bi₂Se₃ by over half."], "structure": {"cell": {"a": 4.246, "b": 17.356, "c": 12.026}, "sites": [["Sr", "4a", 0, 0.1122, 0], ["Sr", "4a", 0, 0.1239, 0.3543], ["Bi", "4a", 0, 0.2048, 0.6512], ["Ge", "4a", 0, 0.453, 0.2536], ["S", "4a", 0, 0.0264, 0.6794], ["S", "4a", 0, 0.2884, 0.0002], ["S", "4a", 0, 0.3249, 0.3156], ["S", "4a", 0, 0.3527, 0.6762], ["S", "4a", 0, 0.4934, 0.924]], "relaxed_in": "r²SCAN+rVV10", "starting_structure": "a calculated one from the Alexandria database"}, "values": {"sites": {"Sr1": {"Vzz_1e21_V_per_m2": 2.8, "asymmetry": 0.67, "isotope": "87Sr", "quadrupole_coupling_size_MHz": 20.6, "highest_NQR_line_MHz": 3.31}, "Sr2": {"Vzz_1e21_V_per_m2": -4.5, "asymmetry": 0.28, "isotope": "87Sr", "quadrupole_coupling_size_MHz": 33.2, "highest_NQR_line_MHz": 5.49}, "Bi": {"Vzz_1e21_V_per_m2": -28.7, "asymmetry": 0.08, "Vzz_axis": "towards a neighbouring S", "isotope": "209Bi", "quadrupole_coupling_size_MHz": 293, "highest_NQR_line_MHz": 48.7}, "Ge": {"Vzz_1e21_V_per_m2": -7.3, "asymmetry": 0.52, "isotope": "73Ge", "quadrupole_coupling_size_MHz": 34.6, "highest_NQR_line_MHz": 5.64}, "S1": {"Vzz_1e21_V_per_m2": 16.0, "asymmetry": 0.13, "isotope": "33S", "quadrupole_coupling_size_MHz": 26.8, "highest_NQR_line_MHz": 13.4}, "S2": {"Vzz_1e21_V_per_m2": -8.27, "asymmetry": 0.74, "isotope": "33S", "quadrupole_coupling_size_MHz": 13.9, "highest_NQR_line_MHz": 7.55}, "S3": {"Vzz_1e21_V_per_m2": 6.79, "asymmetry": 0.12, "isotope": "33S", "quadrupole_coupling_size_MHz": 11.4, "highest_NQR_line_MHz": 5.71}, "S4": {"Vzz_1e21_V_per_m2": 9.38, "asymmetry": 0.01, "isotope": "33S", "quadrupole_coupling_size_MHz": 15.7, "highest_NQR_line_MHz": 7.87}, "S5": {"Vzz_1e21_V_per_m2": 11.5, "asymmetry": 0.11, "isotope": "33S", "quadrupole_coupling_size_MHz": 19.2, "highest_NQR_line_MHz": 9.64}}}, "ground_state": {"method": "r²SCAN+rVV10", "program": "dft", "energy_above_hull_meV_per_atom": 36, "magnetic_order": "none"}, "notes_on_the_results": {"notes": ["Among the atoms of Bi, Vzz lies along 2 different directions.", "By Löwdin's projections, Bi's p orbital along the axis of Vzz holds 0.75 electrons, and the two across it 0.70 each on average. These counts move charge from anions to cations, so they compare only between sites with like neighbours, and to about 0.03 electron. In our tests an imbalance of under 0.2 electron followed the gradient poorly.", "At Sr1, Sr2, Ge, S1, S2, S3, S4 and S5, a coarser mesh of k-points may change the gradient by up to a quarter, or by 0.04 × 10²¹ V/m² where it is small.", "The remaining notes are on the crystal's structure and ground state.", "Spin–orbit coupling takes the ground state's density of states at the Fermi level from 0.04 to 0.12 per eV per atom."]}, "run_times": {"this_property": ["r²SCAN+rVV10 single point with electric field gradients, 2 runs (18 atoms, 800 eV cutoff): 76 s (192 k-points) and 2.4 min (450 k-points) on 16 vCPUs (AMD EPYC).", "r²SCAN+rVV10 single point (18 atoms, 192 k-points): 37 s on 16 vCPUs (AMD EPYC).", "Together these used 69 vCPU-minutes."]}}